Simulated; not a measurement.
{"step": "Al(CH3)* + H* → Al* + CH4*", "face": "Rh(111)", "about": "Part of a network of reactions for the thermal atomic layer deposition of Rh on itself. The slab was cut from the crystal at rev-vdW-DF2's lattice (a = 3.811 Å), and is 6.6 Å thick, with its lowest 50% of atoms held. In rev-vdW-DF2's tests of this slab with Cl, CO and an adatom, a finer k-mesh than the energies' moved an energy of adsorption by up to 0.01 eV (0.6%), a wider cell (where the site was the same) by 0.04 eV (2.1%), and more held layers by 0.06 eV (3.0%), where the percentages are of those energies' mean size. The clean slab has no moment in rev-vdW-DF2, but r²SCAN+rVV10 has a magnetic state that is 3 meV an atom lower, which isn't used.", "method": "Plane-wave PAW DFT in our DFT code. rev-vdW-DF2 made the structures and vibrations, from starts that learned potentials proposed, and r²SCAN+rVV10, optB88-vdW and RPBE are single points on those structures. optB88-vdW is close kin to rev-vdW-DF2, so their agreement shows little, and RPBE has no dispersion, so it binds large fragments too weakly. A star marks what is adsorbed. Each fragment is alone in its cell on a clean face, where a film that grows is crowded and rough. Energies are electronic, with no zero-point energy unless they say so. The slab is Rh64, with its lowest 32 atoms held, in a cell of 1.01 nm² by 25 Å, with a dipole correction. Its k-mesh is 2×2 shifted for structures and 3×3 shifted for energies, which are extrapolated from a Gaussian smearing of 0.2 eV. Each energy had a search for lower electronic states. rev-vdW-DF2's also tested for a magnet, and the other methods have spin only where it found one. Wavenumbers are with the slab held still, so by the reduced mass the stretch of a bond to one of its atoms is too low, by up to about half where that atom is much the lighter. Reactants and products are each at their lowest found, and apart, from runs that aren't among those timed here. Atoms count as bonded within 1.22 times the sum of their covalent radii plus 0.1 Å, and hollows of different stacking aren't told apart.", "search": "The learned potential PET-MAD began 18 scans and 40 guesses with the bonds half made, and refined the lowest, which it also tried at 24 other places. Another learned potential climbed from 32 copies of the lowest tops. DFT tried 2 of the lowest paths, and a lower one may exist. Moves between sites and conformers are taken to be faster than the step. One calculator jumped between all these structures, which is the likely cause of any warning on its trajectory's energy.", "known_errors": ["Against 15 barriers of small molecules on Ru, Rh, Ir and NiAl, derived from measurements (three are those of functionals that match molecular beams, one of them RPBE), the mean absolute error was 0.41 eV (46% of the mean size) in rev-vdW-DF2, 0.50 (55%) in r²SCAN+rVV10, 0.35 (39%) in optB88-vdW and 0.16 (18%) in RPBE. On average rev-vdW-DF2 put the 7 from the gas 0.56 eV (77%) too low, the 5 splittings on the surface 0.29 eV (31%) too low and the 3 recombinations 0.28 eV (22%) too high. In rev-vdW-DF2, 29 differences between them of over 0.2 eV (0.87 on average) were 58% off, and 86% had the right sign. So rev-vdW-DF2 missed our pass mark (0.2 eV and 25%, with differences under 50% off and 85% right in sign). RPBE met it. Trends between faces are barely tested. No measured case had a halogen, a precursor or a large ligand, or was on Mo or a silicide.", "In all 26 whole reactions that were checked against tabulated enthalpies (of metal halides, carbonyls and RuO₄), all four methods put the way from the gaseous precursor to the film too far uphill, by a mean 1.6 to 1.9 eV a molecule (47% to 57% of the mean size). Their spread doesn't show this error, and how it's shared among the steps is unknown.", "A random 162 steps were searched again on PET-MAD alone, about three times as hard and from another seed. In rev-vdW-DF2 its top was over 0.1 eV lower (about 14% of a typical barrier) in 24, and that much higher in 11. Only 10 of the lower ones were converged saddles that lead to the products, and those were at most 0.5 eV lower.", "As a test of the program alone, VASP made r²SCAN+rVV10 single points on the same structures for 1099 steps of smaller fragments without spin. Its barriers differed from our DFT code's by a mean 0.004 eV (0.6% of their mean size), and by at most 0.03."], "outcome": "The top is a saddle that was converged on DFT's forces, with a negative curvature along its mode. DFT relaxations from its two sides gave the structures before and after it. Those could stop at 0.05 eV/Å, so either may be a shelf and no true minimum.", "top_above_the_reactants_eV": {"rev-vdW-DF2": 1.61, "r²SCAN+rVV10": 1.7, "optB88-vdW": 1.64, "RPBE": 1.71, "range": "0.10 eV, 6% of their mean size (0.09 eV without RPBE)"}, "reaction_energy_eV": {"rev-vdW-DF2": 0.61, "r²SCAN+rVV10": 0.74, "optB88-vdW": 0.55, "RPBE": 0.64, "range": "0.19 eV, 30% of their mean size (0.19 eV without RPBE)", "signs": "agree"}, "rates": {"about": "By transition-state theory, at kT/h over the highest in free energy of the top and the two sides, with no tunnelling, diffusion or count of equivalent paths. Where two fragments meet, a constant is per site, and is to be multiplied by both coverages. The adsorbate's atoms vibrate harmonically on a rigid slab, with imaginary modes and those under 50 cm⁻¹ raised to that, which understates the entropy of what is loosely bound.", "°C": [200, 300, 400], "forward": {"rev-vdW-DF2_zero_point_change_to_the_top_eV": -0.02, "rev-vdW-DF2_prefactor_over_the_top_at_300_°C_per_s": "2.6e+12", "log10_rate_constant_per_s": {"rev-vdW-DF2": [-4.5, -1.5, 0.6], "r²SCAN+rVV10": [-5.5, -2.3, -0.1], "optB88-vdW": [-4.8, -1.8, 0.4], "RPBE": [-5.6, -2.4, -0.2], "range": [1.1, 0.9, 0.8], "range_without_RPBE": [1.0, 0.8, 0.7]}}, "backward": {"rev-vdW-DF2_zero_point_change_to_the_top_eV": -0.13, "rev-vdW-DF2_prefactor_over_the_top_at_300_°C_per_s": "3.6e+10", "log10_rate_constant_per_s": {"rev-vdW-DF2": [1.3, 2.9, 4.0], "r²SCAN+rVV10": [1.7, 3.3, 4.3], "optB88-vdW": [0.4, 2.1, 3.4], "RPBE": [0.6, 2.3, 3.5], "range": [1.3, 1.2, 0.9], "range_without_RPBE": [1.3, 1.2, 0.9]}}}, "in_rev-vdW-DF2": {"apart": {"Al(CH3)*": "Al to 3 Rh", "H*": "H to 3 Rh", "Al*": "Al to 3 Rh", "CH4*": "no bond to the slab"}, "along_the_path": {"before": {"eV_against_the_top_on_the_structures_mesh": -1.53, "parting_Al1–C2_Å": 1.95, "forming_C2–H6_Å": 3.15, "bonded": "Al to 3 Rh; H to 1 Rh"}, "top": {"eV_against_the_top_on_the_structures_mesh": 0.0, "parting_Al1–C2_Å": 2.15, "forming_C2–H6_Å": 1.46, "bonded": "Al to 3 Rh; H to 1 Rh"}, "after": {"eV_against_the_top_on_the_structures_mesh": -0.92, "parting_Al1–C2_Å": 3.36, "forming_C2–H6_Å": 1.1, "bonded": "Al to 3 Rh"}}, "at_the_top": {"bonds_to_the_slab_Å": {"Al1–Rh(s)": [2.39, 2.39, 2.46], "H6–Rh(s)": [1.9]}, "own_bonds_Å": {"Al1–C2": 2.15, "C2–H3": 1.1, "C2–H4": 1.1, "C2–H5": 1.1, "Al1–H6": 1.8}, "bader_charge_e": 1.37, "bader_charges_e": {"Al1": 1.72, "C2": -0.51, "H3": 0.04, "H4": 0.04, "H5": 0.08, "H6": -0.0}, "work_function_eV": {"clean": 5.43, "with_it": 4.48}, "d_band_centre_of_the_bonded_atoms_when_clean_eV": -1.77, "largest_move_of_a_slab_atom_Å": 0.1, "wavenumbers_cm-1": "1224i 73 109 124 188 201 286 401 469 765 891 1117 1306 1392 1493 2917 2999 3024", "structure_Å": "Al1 0.00 0.00 1.83; C2 1.28 -0.74 3.39; H3 1.46 0.23 3.88; H4 0.51 -1.34 3.90; H5 2.22 -1.31 3.45; H6 1.55 -0.90 1.96; Rh(s) -1.34 -0.86 0.05; Rh(s) 1.48 -0.85 0.06; Rh(s) 0.07 1.59 0.05"}}, "run_times": ["a search for a fragment's poses with the learned potential PET-MAD (69 atoms): 136 s on 16 vCPUs (AMD EPYC).", "a search for a step's saddles with the learned potential PET-MAD (70 atoms): 1,328 s on 16 vCPUs (AMD EPYC).", "rev-vdW-DF2 search for a saddle and its ends in our DFT code, with the learned potential PET-MAD choosing the steps (70 atoms): 576 s on 16 vCPUs (AMD EPYC).", "rev-vdW-DF2 relaxation of a slab in our DFT code (64 atoms): 27 s on 16 vCPUs (AMD EPYC).", "rev-vdW-DF2 single point on a slab in our DFT code, with a search for lower electronic states, 3 runs (64 to 70 atoms): 18 to 290 s each on 16 vCPUs (AMD EPYC).", "r²SCAN+rVV10 single point on a slab in our DFT code, with a search for lower electronic states, 2 runs (64 to 70 atoms): 101 to 151 s each on 16 vCPUs (AMD EPYC).", "optB88-vdW single point on a slab in our DFT code, with a search for lower electronic states, 2 runs (64 to 70 atoms): 40 to 73 s each on 16 vCPUs (AMD EPYC, Intel Xeon).", "RPBE single point on a slab in our DFT code, with a search for lower electronic states, 2 runs (64 to 70 atoms): 29 to 43 s each on 16 vCPUs (AMD EPYC).", "searches for saddles and their ends with a learned potential, and not DFT (70 atoms): 20 s on one shared H100.", "rev-vdW-DF2 force constants of an adsorbate by finite differences in our DFT code (70 atoms): 1,955 s on 16 vCPUs (Intel Xeon)."]}